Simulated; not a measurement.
{"material": "amorphous SiO₂/largely crystalline HfO₂ with an oxide layer of 50% Ga and 50% Po", "family": "dipole layers between amorphous silica and largely crystalline hafnia", "design": {"dopant": "Ga", "codopant": "Po", "share": 50}, "added_cations_1e14_per_cm2": {"Ga": 3.63, "Po": 3.63}, "method": "Learned potentials made this structure. NEP89 quenched the two films, and PET-MAD relaxed them, and then, with every mass set to 25 u, melted the middle of the stack at 5000 K, held it at 3200 K for 4.5 ps, cooled it to 1400 K in 9 ps and then to 100 K, and relaxed it. r²SCAN at 500 eV (PAW, Γ point, dipole correction) then relaxed it for up to 12 steps, towards 0.12 eV/Å. Atoms tagged 0 stayed where the potentials put them, and those tagged 2 moved as one body. The undoped stacks' and crystalline oxides' values were calculated beforehand in the DFT code, with the same PAW files. A threshold shift is the vacuum step of a blank, which is the same stack with a layer of HfO₂, less this stack's.", "check_against_measurements": "This method missed its check: for six elements, differences between mean shifts were 0.32 V off, where 0.25 was allowed and predicting no change gives 0.44. That supports a large change's direction, and not its size. The other quantities are unchecked. No measured shift was compared for Ga. No measured shift was compared for Po.", "limits": "There is no silicon channel, gate metal or fixed charge, and the layer was put at the interface by hand. The potentials have no explicit long-range electrostatics. PET-MAD's energies favour large dipoles more than r²SCAN's do, so it probably exaggerates differences between layers. The slab's free faces can set its gap. The melt's height is fixed by an assumed volume for each oxide, which the added thickness mostly repeats.", "note": "This is one small glass. Its step scatters from glass to glass by 0.6 to 1.2 V, depending on the layer, so only the mean of many is a prediction. A state's shares are as the DFT code divides it among the atoms, and another division would give other shares.", "zero_of_the_shifts": "The blank only adds HfO₂ to HfO₂, which should shift nothing, yet its vacuum step lies 0.26 ± 0.05 V from that of the stack with no layer, for an unknown cause. So the zero of these shifts is unsure by about that much, and those from the blank were mostly more negative than the measured ones.", "threshold_shift_of_all_cells_V": {"mean": -0.516, "standard_error": 0.066, "cells": 127, "mean_from_the_stack_with_no_layer": -0.252}, "r2SCAN": {"vacuum_step_hafnia_less_silica_eV": -1.841, "slab_gap_eV": 3.197, "highest_filled_state_shares": {"O": 0.94, "Si": 0.0, "Hf": 0.01, "Po": 0.0, "Ga": 0.05}, "lowest_empty_state_shares": {"O": 0.48, "Si": 0.03, "Hf": 0.02, "Po": 0.47, "Ga": 0.01}, "threshold_shift_V": 0.181, "largest_force_left_eV_per_angstrom": 0.154, "dopants": {"Ga": {"effective_coordination_number": 4.42, "oxygen_bond_angstrom": 1.884, "share_of_its_oxygens_on_Si": 0.12, "share_of_its_oxygens_on_Hf": 0.75}, "Po": {"effective_coordination_number": 3.79, "oxygen_bond_angstrom": 2.087, "share_of_its_oxygens_on_Si": 0.57, "share_of_its_oxygens_on_Hf": 0.29}}, "Si_O_Si_bridges": 42, "oxygens_on_one_Si": 12, "O_O_bonds": 0}, "structure_from_the_learned_potentials": {"cell_angstrom": [10.5, 10.5, 29.0], "elements": "O O O O O O Si O O O O Si O Si O O O O O O Si Si O O O Si O O Si Si O O Si O O O Si Si O O O Si O Si O Si O O O O O Si Si Si O O Si Si O Si O Si O Si O O O Si O O O Si O Hf Hf O O Hf O Hf Hf O O Hf O O Hf O O O O O Hf Hf Hf O O O O O O Hf O Hf O O O Hf O Hf O Hf Hf Hf O O Hf O O O O O O Hf O O O O O O O O Hf O O O Hf Hf O O Hf Hf O O O O Po O O O Po Ga O O O Ga Po Ga Ga Po O O O O O O", "tags": "0111001010010010101010111001010000101100101101000110011100100100110111011222112211222222211111112221222212221112211111212111122211211221212221111111111111111111111111", "positions_angstrom": [[5.513, 0.102, 5.507], [9.661, 0.546, 9.705], [0.029, 6.734, 12.019], [6.19, 6.582, 10.227], [1.048, 9.253, 6.27], [4.401, 6.578, 8.395], [4.315, 3.455, 9.599], [0.268, 1.223, 5.466], [7.499, 5.631, 14.606], [9.171, 1.807, 7.452], [7.974, 6.078, 5.338], [1.717, 0.674, 11.83], [6.774, 4.021, 6.316], [9.333, 6.546, 8.079], [8.252, 0.969, 11.917], [2.059, 8.61, 8.584], [9.083, 8.908, 11.172], [5.366, 3.629, 8.397], [9.325, 6.695, 9.686], [2.837, 3.448, 8.957], [5.233, 7.586, 9.33], [8.251, 4.642, 6.116], [4.427, 4.715, 10.644], [8.1, 6.582, 12.074], [4.576, 2.1, 10.42], [6.03, 10.327, 8.521], [4.247, 4.987, 6.353], [6.481, 0.239, 10.018], [10.263, 1.562, 8.604], [2.647, 8.625, 10.104], [8.074, 7.434, 7.524], [4.642, 2.486, 6.098], [9.298, 1.867, 5.832], [9.106, 3.44, 5.394], [0.179, 0.283, 12.124], [2.879, 0.58, 6.006], [10.116, 0.761, 16.271], [1.483, 6.103, 11.659], [4.71, 0.629, 7.98], [7.489, 8.835, 5.411], [2.452, 0.695, 13.269], [4.408, 0.924, 6.39], [2.122, 7.277, 10.774], [2.48, 0.367, 14.87], [7.22, 0.104, 7.467], [5.908, 5.188, 11.094], [5.75, 8.758, 8.284], [9.016, 5.047, 7.505], [2.831, 7.26, 6.45], [1.824, 2.132, 11.118], [2.3, 10.008, 10.857], [1.318, 0.357, 6.386], [1.547, 7.996, 7.176], [1.572, 3.336, 10.041], [2.288, 5.843, 12.999], [1.331, 4.75, 10.765], [7.268, 7.373, 6.091], [4.265, 6.544, 6.773], [5.463, 9.195, 16.077], [5.257, 3.793, 6.785], [1.049, 0.831, 7.923], [7.128, 6.603, 13.336], [5.643, 7.14, 6.131], [7.098, 10.354, 5.855], [3.685, 1.282, 15.535], [4.262, 8.466, 10.279], [0.276, 7.023, 7.459], [9.365, 0.027, 11.21], [6.844, 3.843, 11.111], [0.226, 2.971, 9.23], [8.124, 0.929, 5.194], [9.27, 7.296, 11.193], [1.982, 2.007, 19.677], [0.437, 1.899, 23.376], [0.437, 7.154, 23.374], [5.69, 3.052, 23.797], [5.975, 4.362, 16.474], [5.693, 3.487, 18.466], [9.191, 8.304, 23.799], [9.188, 9.739, 22.27], [0.33, 0.84, 19.661], [9.167, 2.042, 19.943], [2.182, 8.302, 23.8], [7.437, 7.156, 23.379], [7.437, 0.65, 21.789], [3.936, 0.65, 21.787], [2.187, 4.488, 22.277], [5.688, 8.304, 23.806], [9.188, 5.862, 23.747], [5.58, 4.762, 20.102], [7.345, 2.239, 18.098], [9.399, 9.834, 16.459], [5.3, 4.514, 14.584], [2.144, 8.718, 18.586], [7.389, 0.817, 19.631], [5.759, 7.296, 19.519], [7.441, 3.376, 21.983], [3.937, 5.901, 21.792], [0.44, 5.893, 21.794], [9.157, 9.974, 20.015], [0.439, 3.367, 21.985], [3.937, 7.152, 23.378], [5.684, 0.612, 23.744], [2.186, 9.737, 22.269], [5.677, 1.993, 19.934], [0.437, 8.617, 21.976], [2.19, 5.86, 23.748], [5.689, 4.493, 22.273], [5.433, 10.487, 13.681], [3.876, 0.962, 19.676], [4.721, 6.482, 15.335], [5.687, 9.74, 22.275], [9.191, 4.49, 22.276], [7.545, 6.234, 19.696], [3.905, 2.499, 18.234], [9.241, 4.773, 20.124], [5.531, 8.887, 18.208], [5.614, 9.988, 20.077], [2.185, 3.049, 23.805], [7.513, 4.735, 18.379], [3.938, 3.375, 21.988], [0.574, 9.92, 18.273], [2.314, 4.789, 20.184], [3.954, 6.185, 19.709], [2.222, 7.284, 19.999], [9.186, 0.609, 23.743], [3.938, 8.624, 21.99], [0.437, 0.643, 21.791], [6.706, 8.048, 13.797], [0.594, 4.32, 18.388], [7.436, 5.902, 21.795], [10.208, 1.721, 17.632], [9.263, 8.738, 18.173], [9.188, 3.052, 23.802], [5.685, 5.862, 23.747], [3.84, 10.048, 18.218], [7.438, 1.906, 23.372], [0.466, 6.036, 19.628], [7.436, 8.624, 21.988], [2.186, 0.607, 23.741], [3.936, 1.902, 23.373], [9.175, 3.407, 18.425], [2.202, 10.012, 20.193], [9.193, 7.298, 19.824], [2.814, 9.307, 15.148], [7.332, 9.801, 18.216], [6.284, 1.678, 11.539], [0.507, 7.44, 18.113], [9.088, 1.57, 15.243], [3.779, 4.959, 18.076], [4.66, 8.467, 14.325], [2.346, 3.588, 18.699], [8.962, 4.245, 16.36], [3.756, 7.523, 17.893], [3.524, 3.952, 14.647], [1.929, 4.852, 14.478], [9.091, 3.443, 14.467], [3.424, 6.142, 16.623], [7.544, 5.558, 16.567], [5.693, 1.024, 15.364], [6.151, 2.699, 14.107], [0.534, 3.665, 14.198], [7.793, 7.144, 17.555], [1.806, 5.802, 16.004], [1.089, 0.752, 15.589], [5.825, 5.676, 12.723]]}, "structure_after_r2SCAN": {"cell_angstrom": [10.5, 10.5, 29.0], "elements": "O O O O O O Si O O O O Si O Si O O O O O O Si Si O O O Si O O Si Si O O Si O O O Si Si O O O Si O Si O Si O O O O O Si Si Si O O Si Si O Si O Si O Si O O O Si O O O Si O Hf Hf O O Hf O Hf Hf O O Hf O O Hf O O O O O Hf Hf Hf O O O O O O Hf O Hf O O O Hf O Hf O Hf Hf Hf O O Hf O O O O O O Hf O O O O O O O O Hf O O O Hf Hf O O Hf Hf O O O O Po O O O Po Ga O O O Ga Po Ga Ga Po O O O O O O", "tags": "0111001010010010101010111001010000101100101101000110011100100100110111011222112211222222211111112221222212221112211111212111122211211221212221111111111111111111111111", "positions_angstrom": [[5.513, 0.102, 5.507], [9.682, 0.569, 9.729], [0.063, 6.658, 12.035], [6.255, 6.604, 10.136], [1.048, 9.253, 6.27], [4.401, 6.578, 8.395], [4.316, 3.451, 9.6], [0.268, 1.223, 5.466], [7.414, 6.008, 14.482], [9.171, 1.807, 7.452], [7.974, 6.078, 5.338], [1.755, 0.65, 11.798], [6.774, 4.021, 6.316], [9.333, 6.546, 8.079], [8.259, 0.903, 11.93], [2.059, 8.61, 8.584], [9.239, 8.913, 11.158], [5.366, 3.629, 8.397], [9.381, 6.686, 9.681], [2.837, 3.448, 8.957], [5.242, 7.588, 9.307], [8.251, 4.642, 6.116], [4.455, 4.742, 10.606], [8.116, 6.695, 12.008], [4.576, 2.133, 10.474], [6.03, 10.327, 8.521], [4.247, 4.987, 6.353], [6.462, 0.238, 10.021], [10.263, 1.562, 8.604], [2.648, 8.581, 10.082], [8.074, 7.434, 7.524], [4.642, 2.486, 6.098], [9.298, 1.867, 5.832], [9.106, 3.44, 5.394], [0.224, 0.316, 12.161], [2.879, 0.58, 6.006], [10.095, 1.144, 16.034], [1.528, 6.076, 11.615], [4.71, 0.629, 7.98], [7.489, 8.835, 5.411], [2.566, 0.68, 13.195], [4.408, 0.924, 6.39], [2.067, 7.208, 10.632], [2.496, 0.566, 14.826], [7.22, 0.104, 7.467], [5.946, 5.227, 11.0], [5.75, 8.758, 8.284], [9.016, 5.047, 7.505], [2.831, 7.26, 6.45], [1.85, 2.079, 11.055], [2.295, 9.934, 10.874], [1.318, 0.357, 6.386], [1.547, 7.996, 7.176], [1.58, 3.306, 10.022], [2.448, 5.95, 12.903], [1.346, 4.675, 10.826], [7.268, 7.373, 6.091], [4.265, 6.544, 6.773], [5.537, 9.523, 15.826], [5.257, 3.793, 6.785], [1.049, 0.831, 7.923], [7.029, 6.847, 13.145], [5.643, 7.14, 6.131], [7.098, 10.354, 5.855], [3.746, 1.5, 15.372], [4.258, 8.413, 10.298], [0.276, 7.023, 7.459], [9.42, 0.038, 11.237], [6.916, 3.937, 11.067], [0.221, 2.978, 9.224], [8.124, 0.929, 5.194], [9.36, 7.305, 11.172], [1.953, 2.418, 19.419], [0.411, 2.318, 23.117], [0.412, 7.573, 23.115], [5.664, 3.471, 23.539], [5.956, 4.752, 16.293], [5.667, 3.881, 18.254], [9.166, 8.722, 23.54], [9.163, 10.158, 22.012], [0.318, 1.241, 19.404], [9.15, 2.451, 19.696], [2.157, 8.72, 23.542], [7.411, 7.574, 23.12], [7.411, 1.069, 21.531], [3.911, 1.068, 21.529], [2.162, 4.907, 22.019], [5.662, 8.722, 23.548], [9.162, 6.28, 23.489], [5.549, 5.172, 19.856], [7.316, 2.631, 17.841], [9.359, 10.224, 16.194], [5.218, 4.802, 14.459], [2.135, 9.132, 18.275], [7.374, 1.225, 19.378], [5.755, 7.702, 19.31], [7.415, 3.795, 21.724], [3.912, 6.32, 21.534], [0.415, 6.311, 21.536], [9.144, 10.385, 19.745], [0.413, 3.786, 21.726], [3.911, 7.571, 23.12], [5.659, 1.031, 23.486], [2.161, 10.156, 22.01], [5.654, 2.391, 19.693], [0.412, 9.035, 21.717], [2.164, 6.278, 23.49], [5.663, 4.911, 22.014], [5.502, 10.837, 13.435], [3.848, 1.361, 19.421], [4.652, 6.857, 15.079], [5.661, 10.159, 22.016], [9.166, 4.909, 22.018], [7.547, 6.645, 19.464], [3.883, 2.9, 17.996], [9.229, 5.194, 19.869], [5.534, 9.27, 18.005], [5.6, 10.392, 19.827], [2.16, 3.468, 23.547], [7.497, 5.128, 18.162], [3.912, 3.794, 21.729], [0.557, 10.329, 17.996], [2.29, 5.2, 19.929], [3.942, 6.597, 19.469], [2.207, 7.701, 19.699], [9.161, 1.028, 23.484], [3.913, 9.042, 21.731], [0.411, 1.061, 21.532], [6.519, 8.313, 13.412], [0.574, 4.719, 18.137], [7.411, 6.321, 21.536], [10.175, 2.114, 17.383], [9.251, 9.144, 17.92], [9.162, 3.47, 23.544], [5.66, 6.28, 23.488], [3.854, 10.45, 17.968], [7.412, 2.325, 23.113], [0.451, 6.456, 19.37], [7.411, 9.042, 21.729], [2.16, 1.026, 23.482], [3.911, 2.321, 23.115], [9.16, 3.808, 18.189], [2.177, 10.416, 19.91], [9.181, 7.72, 19.586], [2.784, 9.53, 15.275], [7.311, 10.215, 17.961], [6.346, 1.717, 11.49], [0.475, 7.847, 17.854], [9.086, 1.963, 14.987], [3.746, 5.361, 17.845], [4.592, 8.779, 14.161], [2.328, 3.997, 18.447], [8.944, 4.629, 16.13], [3.791, 7.917, 17.654], [3.471, 4.248, 14.847], [1.907, 5.14, 14.448], [9.094, 3.832, 14.267], [3.379, 6.54, 16.415], [7.519, 5.944, 16.377], [5.734, 1.293, 15.166], [6.057, 3.013, 13.98], [0.527, 3.986, 14.086], [7.77, 7.544, 17.336], [1.738, 6.307, 15.808], [1.096, 1.112, 15.406], [5.794, 5.825, 12.586]]}, "run_times": ["melt and quench of 2 cells with the learned potential PET-MAD, 64 runs (166 atoms): 2,006 to 6,921 s each on 4 vCPUs (AMD EPYC, Intel Xeon).", "r²SCAN relaxation, 128 runs (166 atoms): 451 to 1,874 s each on 16 vCPUs (AMD EPYC, Intel Xeon).", "HSE06 single point, 4 runs (166 atoms): 658 to 1,834 s each on 16 vCPUs (AMD EPYC, Intel Xeon)."]}